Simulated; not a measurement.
{"formula": "AuAlS2", "space_group": "Cmme", "property": "relaxed structure and formation energy", "method": {"name": "r²SCAN+rVV10", "program": "our DFT code", "known_error": "On layered crystals in our tests, it missed measured formation enthalpies by 0.08 eV per atom and volumes by 1.9% on average. Its competing phases and elements may have used any of our builds. Put on one zero, their energies agreed within 0.13 meV per atom in nine of ten, but about one magnetic run in fifty ended in another state."}, "notes": ["The values with spin–orbit coupling rest on a further run, with no atom moved. All the others leave it out. In our tests on six compounds, our DFT code and VASP differed by 0.01 eV per atom on average in the coupling's effect on the formation energy.", "The hull is built from a list of measured and predicted phases of these elements, in the same method. Most of those were relaxed by a learned potential and then loosely by DFT, which in a few left the potential's cell as it was.", "In our tests the cohesive energies of 22 transition metals missed by 0.4 eV per atom on average, and a compound carries its elements' errors in proportion.", "The formation energy is relative to fcc Au, fcc Al and orthorhombic S₈.", "The gap in r²SCAN+rVV10 is typically 20 to 30% too narrow, by our tests."], "caution": "Some of these results are doubtful; see the notes after them.", "values": {"formation_energy_eV_per_atom": -0.714, "energy_above_hull_meV_per_atom": 134, "cohesive_energy_eV_per_atom": 4.14, "band_gap_eV": 2.45, "gap_is_direct": false, "least_direct_gap_eV": 2.5, "density_g_per_cm3": 5.3, "volume_Å3_per_atom": 22.58, "magnetic_order": "none", "formation_energy_with_spin_orbit_eV_per_atom": -0.702, "band_gap_with_spin_orbit_eV": 2.36, "least_direct_gap_with_spin_orbit_eV": 2.39, "dimensions_of_bonding": 2, "is_polar": false, "nearest_neighbours_Å": {"Al–S": 2.27, "Au–S": 2.3}, "neighbours": {"Au": "2 S at 2.30 Å (160° apart)", "Al": "4 S at 2.27 Å [AlS₄ tetrahedron, angles 97 to 121°]", "S": "2 Al at 2.27 Å and 1 Au at 2.30 Å"}, "shortest_distances_of_other_pairs_Å": {"Al–Al": 3.01, "Au–Au": 3.33, "Au–Al": 3.92}, "lowest_mixture_of_other_formulas": [{"formula": "Al2S3", "space_group": "I4_1/amd", "share_of_atoms": 0.625, "formation_energy_eV_per_atom": -1.26, "structure_is_from": "the Materials Project"}, {"formula": "AuS", "space_group": "C2/m", "share_of_atoms": 0.25, "formation_energy_eV_per_atom": -0.089, "structure_is_from": "our own calculations"}, {"formula": "Au", "share_of_atoms": 0.125}], "energy_above_that_mixture_meV_per_atom": 95}, "structure": {"cell": {"a": 6.013, "b": 14.176, "c": 4.238}, "sites": [["Au", "4g", 0, 0.25, 0.1699], ["Al", "4a", 0.25, 0, 0], ["S", "8m", 0, 0.0903, 0.2632]], "relaxed_in": "r²SCAN+rVV10", "before_relaxation": {"source": "a calculated one from the Alexandria database", "space_group": "Cmme", "cell": {"a": 6.036, "b": 13.687, "c": 5.821}, "sites": [["Au", "4g", 0, 0.25, 0.1653], ["Al", "4a", 0.25, 0, 0], ["S", "8m", 0, 0.0824, 0.2214]]}}, "notes_on_the_results": {"notes": ["DFT reaches this structure both by itself and after a learned potential has taken the relaxation's first steps. No distortion of lower symmetry was looked for, except any that an order of spins or orbitals brings, so the crystal may be unstable against one.", "The crystal's relaxation moved far from the starting structure.", "Through its 4 S, Al shares edges with 2 Al. That count leaves out Au.", "The strongest bonds, judged by their lengths, form layers, and the shortest contact between those is S–S at 3.25 Å.", "The crystal lies 134 meV per atom above another structure of this formula, one from OQMD in space group R-3m. That structure has a formation energy of −0.848 eV per atom and 19.1 Å³ per atom, and is listed with 4 atoms in its primitive cell. On its own mesh of k-points, that structure's gap is 2.1 eV in r²SCAN+rVV10.", "No moments survive from a start with parallel spins.", "The band gap is indirect, from the zone-boundary point k = (0, 1, 0) to a point near k = (0.54, 0, 0.47). The least direct gap lies at the zone-boundary point k = (0, 1, 0). Here k is in the reciprocal axes of the conventional cell."]}, "run_times": {"relaxation_and_ground_state": ["The learned potential PET-MAD, first guess at the structure, which DFT may not use (8 atoms): 12 s on 4 vCPUs (AMD EPYC).", "Our DFT code, r²SCAN+rVV10 single point, 3 runs (8 atoms): from 7 s (36 k-points) to 17 s (48 k-points, spin-polarised) on 4 vCPUs (Intel Xeon), summing to 39 s.", "Our DFT code, r²SCAN+rVV10 relaxation, 4 runs (8 atoms): from 10 s (48 k-points, 2 steps) to 29 s (48 k-points, 10 steps) on 4 vCPUs (Intel Xeon), summing to 75 s.", "Our DFT code, r²SCAN+rVV10 relaxation (8 atoms, 224 k-points, 5 steps): 12 s on 16 vCPUs (Intel Xeon).", "Our DFT code, r²SCAN+rVV10 single point with band energies, 3 runs (8 atoms, 48 k-points): from 13 s (bands at 23 k-points) to 18 s (bands at 78 k-points) on 4 vCPUs (Intel Xeon), summing to 44 s.", "Our DFT code, r²SCAN+rVV10+SOC single point with band energies (8 atoms, 36 k-points, bands at 11 k-points): 9 s on 16 vCPUs (Intel Xeon).", "Together these used 17 vCPU-minutes."]}}